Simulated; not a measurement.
{"formula": "TiAu2Zn6", "space_group": "C2/m", "property": "relaxed structure and formation energy", "method": {"name": "r²SCAN", "program": "our DFT code", "known_error": "On alloys and other crystals with few anions or none in our tests, it missed measured formation enthalpies by 0.05 eV per atom and volumes by 1.5% on average. Its competing phases and elements may have used any of our builds. Put on one zero, their energies agreed within 0.13 meV per atom in nine of ten, but about one magnetic run in fifty ended in another state."}, "notes": ["The values with spin–orbit coupling rest on a further run, with no atom moved. All the others leave it out. In our tests on six compounds, our DFT code and VASP differed by 0.01 eV per atom on average in the coupling's effect on the formation energy.", "The hull is built from a list of measured and predicted phases of these elements, in the same method. Most of those were relaxed by a learned potential and then loosely by DFT, which in a few left the potential's cell as it was.", "In our tests the cohesive energies of 22 transition metals missed by 0.4 eV per atom on average, and a compound carries its elements' errors in proportion.", "The states at the Fermi level are averaged over about 0.1 eV.", "A label such as Zn1 counts that element's sites, in the structure's order.", "The formation energy is relative to ω-Ti (lower in r²SCAN than its usual form), fcc Au and hcp Zn.", "Our list of phases has no other structure of this formula, so none was compared."], "structure": {"cell": {"a": 7.563, "b": 4.394, "c": 8.412, "beta": 92.9}, "sites": [["Ti", "2a", 0, 0, 0], ["Au", "4i", 0.3216, 0, 0.833], ["Zn", "4i", 0.0123, 0, 0.3353], ["Zn", "4i", 0.3332, 0, 0.5206], ["Zn", "4i", 0.3438, 0, 0.162]], "relaxed_in": "r²SCAN", "before_relaxation": {"source": "a calculated one from the Alexandria database", "space_group": "C2/m", "cell": {"a": 7.649, "b": 4.461, "c": 8.518, "beta": 93.31}, "sites": [["Ti", "2a", 0, 0, 0], ["Au", "4i", 0.3194, 0, 0.8339], ["Zn", "4i", 0.0152, 0, 0.3331], ["Zn", "4i", 0.3332, 0, 0.5175], ["Zn", "4i", 0.3453, 0, 0.1611]]}}, "values": {"formation_energy_eV_per_atom": -0.166, "energy_above_hull_meV_per_atom": 69, "cohesive_energy_eV_per_atom": 2.43, "band_gap_eV": 0.0, "states_at_fermi_level_per_eV_per_atom": 0.31, "unenhanced_sommerfeld_coefficient_mJ_per_K2_per_mol_of_atoms": 0.73, "density_g_per_cm3": 9.92, "volume_Å3_per_atom": 15.51, "magnetic_order": "none", "formation_energy_with_spin_orbit_eV_per_atom": -0.181, "band_gap_with_spin_orbit_eV": 0.0, "states_at_fermi_level_with_spin_orbit_per_eV_per_atom": 0.31, "dimensions_of_bonding": 3, "is_polar": false, "nearest_neighbours_Å": {"Au–Zn": 2.53, "Zn–Zn": 2.55, "Ti–Zn": 2.82}, "neighbours": {"Ti": "8 Zn (2 at 2.82 and 6 at 2.87 Å) and 6 Au (2 at 2.87 and 4 at 2.90 Å)", "Au": "8 Zn at 2.53 to 2.93 Å and 3 Ti (1 at 2.87 and 2 at 2.90 Å)", "Zn1": "10 Zn at 2.74 to 3.05 Å, 1 Ti at 2.82 Å and 3 Au (1 at 2.83 and 2 at 2.93 Å)", "Zn2": "10 Zn at 2.55 to 3.05 Å and 1 Au at 2.63 Å", "Zn3": "4 Au (3 at 2.53 and 1 at 2.76 Å), 3 Ti at 2.87 Å and 4 Zn (2 at 2.90, 1 at 2.96 and 1 at 3.02 Å)"}, "shortest_distances_of_other_pairs_Å": {"Au–Au": 3.77}, "lowest_mixture_of_other_formulas": [{"formula": "AuZn3", "space_group": "Pm-3n", "share_of_atoms": 0.667, "formation_energy_eV_per_atom": -0.18, "structure_is_from": "the Materials Project"}, {"formula": "TiZn2", "space_group": "P6_3/mmc", "share_of_atoms": 0.167, "formation_energy_eV_per_atom": -0.29, "structure_is_from": "the Materials Project"}, {"formula": "TiAuZn", "space_group": "P6_3/mmc", "share_of_atoms": 0.167, "formation_energy_eV_per_atom": -0.401, "structure_is_by_analogy": true}], "energy_above_that_mixture_meV_per_atom": 69}, "notes_on_the_results": {"notes": ["DFT reaches this structure both by itself and after a learned potential has taken the relaxation's first steps. No distortion of lower symmetry was looked for, except any that an order of spins or orbitals brings, so the crystal may be unstable against one.", "No lower state came from starting with parallel or opposed spins."]}, "run_times": {"relaxation_and_ground_state": ["The learned potential PET-MAD, first guess at the structure, which DFT may not use (9 atoms): 10 s on 4 vCPUs (AMD EPYC).", "Our DFT code, r²SCAN single point, 3 runs (9 atoms): from 12 s (256 k-points, light settings) to 18 s (64 k-points, spin-polarised) on 4 vCPUs (AMD EPYC), summing to 45 s.", "Our DFT code, r²SCAN single point, 9 runs: from 9 s (9 atoms, 256 k-points, spin-polarised, light settings) to 48 s (18 atoms, 128 k-points, spin-polarised, light settings) on 16 vCPUs (AMD EPYC), summing to 3.2 min.", "Our DFT code, r²SCAN relaxation, 3 runs (9 atoms): from 7 s (108 k-points, 5 steps) to 20 s (605 k-points, 5 steps) on 16 vCPUs (AMD EPYC), summing to 43 s.", "Our DFT code, r²SCAN single point with band energies (9 atoms, 324 k-points, bands at 458 k-points): 17 s on 16 vCPUs (AMD EPYC).", "Our DFT code, r²SCAN single point with density of states (9 atoms, 144 k-points, 1,152-point k-mesh for the density of states): 9 s on 16 vCPUs (AMD EPYC).", "Our DFT code, r²SCAN+SOC single point with density of states (9 atoms, 144 k-points, 1,152-point k-mesh for the density of states): 31 s on 16 vCPUs (AMD EPYC).", "Together these used 82 vCPU-minutes."]}}